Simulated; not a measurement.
{"formula": "C8H20Cl4N2Pb", "space_group": "P2_1/c", "property": "orbital make-up of the electronic states", "method": {"name": "r²SCAN+rVV10, with Löwdin's projections of the states", "program": "our DFT code", "known_error": "In our tests on 61 crystals, our DFT code and VASP agreed within 0.05 eV on a centre and 1 point on a share nine times in ten, but another choice of orbitals often changes a share by 10 to 60% of itself, and typically moves a centre by 0.1 eV, or by 0.3 for an early metal's d and 0.7 for a metal's p."}, "notes": ["Our DFT code projects the states on free atoms' orbitals, made orthogonal by Löwdin's method, and our own script averages over energy, so counts and shares are approximate.", "A shell's centre is the mean energy of the middle 80% of its filled states, over all its element's atoms, and its marks are the means around their 10% and 90% points. Its count includes its share of the bonds, so a formally empty shell has one too.", "Energies are from the valence-band top, and states are counted down to −12 eV, or −17 for Pb 6s. A shell may have gaps between its marks, so its centre is a mean and needn't be a level. Weight in a distant band can pull a mark far out, and the centre too.", "The shares of the highest filled and the lowest empty state are means over any states that are degenerate with them. Those within 0.3 eV can differ, since a flatter band nearby can outweigh that state.", "The rest of the states lies in shells that aren't named, such as most elements' outer s, or in no orbital, as between the atoms.", "These states are calculated without spin–orbit coupling, which would split Pb 6p.", "The remaining notes are on the crystal's structure and ground state.", "Without spin–orbit coupling, the gap in r²SCAN+rVV10 of a halide of Tl or Pb is typically about 10% too narrow.", "With spin–orbit coupling a gap in r²SCAN+rVV10 is usually too narrow, so it needn't be nearer the real one than the gap without."], "caution": "Some of these results are doubtful; see the notes after them.", "structure": {"cell": {"a": 12.918, "b": 7.61, "c": 8.031, "beta": 107.19}, "sites": [["N", "4e", 0.1915, 0.0264, 0.5289], ["H", "4e", 0.1252, 0.5235, 0.059], ["H", "4e", 0.178, 0.0255, 0.3956], ["H", "4e", 0.2014, 0.157, 0.5683], ["H", "4e", 0.2682, 0.7165, 0.0946], ["H", "4e", 0.3298, 0.618, 0.4059], ["H", "4e", 0.3404, 0.1006, 0.8361], ["H", "4e", 0.3945, 0.1088, 0.5394], ["H", "4e", 0.4118, 0.6057, 0.9652], ["H", "4e", 0.481, 0.7075, 0.2789], ["H", "4e", 0.4739, 0.5117, 0.6758], ["Pb", "2a", 0, 0, 0], ["C", "4e", 0.2898, 0.5778, 0.1153], ["C", "4e", 0.3492, 0.5379, 0.307], ["C", "4e", 0.3933, 0.5314, 0.0687], ["C", "4e", 0.4562, 0.57, 0.2614], ["Cl", "4e", 0.0433, 0.6917, 0.2179], ["Cl", "4e", 0.2253, 0.0748, 0.1506]], "relaxed_in": "r²SCAN+rVV10", "starting_structure": "a measured one from the Crystallography Open Database"}, "values": {"filled_shells": {"N 2p": {"electrons_per_atom": 4.0, "centre_eV": -8.24, "lower_mark_eV": -10.3, "upper_mark_eV": -4.5}, "H 1s": {"electrons_per_atom": 0.7, "centre_eV": -6.13, "lower_mark_eV": -10.7, "upper_mark_eV": -2.7}, "Pb 6s": {"electrons_per_atom": 2.0, "centre_eV": -6.2, "lower_mark_eV": -8.4, "upper_mark_eV": -0.6}, "Pb 6p": {"electrons_per_atom": 1.0, "centre_eV": -2.95, "lower_mark_eV": -3.6, "upper_mark_eV": -2.2}, "C 2p": {"electrons_per_atom": 3.0, "centre_eV": -4.69, "lower_mark_eV": -9.1, "upper_mark_eV": -2.5}, "Cl 3p": {"electrons_per_atom": 5.6, "centre_eV": -1.97, "lower_mark_eV": -3.2, "upper_mark_eV": -1.2}}, "shares_within_0.3_eV_of_the_valence_band_top_percent": {"Cl 3p": 71, "Pb 6s": 25, "Pb 6p": 2, "the rest": 1}, "shares_within_0.3_eV_of_the_conduction_band_bottom_percent": {"Pb 6p": 80, "Cl 3p": 6, "H 1s": 1, "the rest": 12}, "shares_of_the_highest_filled_state_percent": {"Cl 3p": 72, "Pb 6s": 27, "the rest": 1}, "shares_of_the_lowest_empty_state_percent": {"Pb 6p": 83, "Cl 3p": 4, "H 1s": 1, "the rest": 12}}, "ground_state": {"method": "r²SCAN+rVV10", "program": "our DFT code", "energy_above_hull_meV_per_atom": 116, "magnetic_order": "none"}, "notes_on_the_results": {"notes": ["What a shell has below the lowest energy that is counted, as in the 2s bands of N, O and F, is left out, so its count can be short. That limit may run through a band here, so the marks and centres of N 2p and H 1s may depend on it."]}, "run_times": {"this_property": ["Our DFT code, r²SCAN+rVV10 single point with density of states (70 atoms, 48 k-points, 320-point k-mesh for the density of states): 2.5 min on 16 vCPUs (AMD EPYC)."]}}